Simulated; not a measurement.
{"title": "Selective deposition: binding and first reactions of Ru(dmpd)₂ [bis(2,4-dimethylpentadienyl)ruthenium] on bare Mo(110)", "notation": "A star marks what is bound to the surface. dmpd is 2,4-dimethylpentadienyl.", "series": [{"series": "Selective deposition: Ru(dmpd)₂ [bis(2,4-dimethylpentadienyl)ruthenium] on each surface", "what_changes": "the surface"}, {"series": "Selective deposition: each precursor on bare Mo(110)", "what_changes": "the precursor"}], "method": {"slab": "The slab was cut from the bulk crystal, with 4 atomic layers. The lowest 2 are held at the bulk's places. For this record DFT relaxed all but the 32 held atoms of the slab's 64 (Mo₆₄), in a periodic cell of 10.89 by 10.89 Å at 109° (1.12 nm²) that is 30 Å high.", "dft": "Plane-wave PAW DFT, with a cutoff of 510 eV (around which the plane waves fade out), a 3×3 mesh of k-points centred on Γ, Gaussian smearing of 0.2 eV and a dipole correction. Each gas is one molecule in a box, at the same cutoff. Structures were converged on r²SCAN+rVV10's own forces, to 0.03 eV/Å unless a doubt says otherwise, by our optimiser, in which a learned potential only chooses the next point. Each energy is then a single point with a search for lower electronic states, magnetic ones included. The values in optB88-vdW, rev-vdW-DF2 and RPBE are such single points on r²SCAN+rVV10's structures, and not those methods' own minima or saddles. RPBE has no dispersion term, so can put a state that dispersion binds, as it does a large adsorbed molecule, far too high.", "search_for_poses": "Poses of the whole molecule were proposed by the learned potential PET-MAD-S 1.6.0 and another learned potential, from 240 starts and by brief heating. DFT relaxed 7 of the lowest. The bound state is the lowest that stayed whole, of those and of the reactions' own starts, and a lower one may exist.", "search_for_reactions": "The sorts of reaction were chosen by rule, from the molecule's groups and the face's sites. Each was searched with the potential PET-MAD (PET-MAD-S 1.6, learned from r²SCAN without spin), with D3(BJ) added, from many docked starts at a few sites of each kind and from the lowest poses, by climbing from half-made bonds and by driving them. DFT followed the likeliest paths of the likeliest sorts, going by their tops and by how firmly their products are held. A product is its own path's, and a lower one may lie at another site. A saddle has a negative curvature in DFT, and was followed down on both sides. No barrier was searched for between the gas, the bound state and a path's own start. A lower path, or another reaction altogether, may exist.", "warnings": "The optimiser's points go through the program's interface for dynamics, which can warn of a trajectory's energy whenever the search jumps to an unrelated structure. A real change of electronic state at a given structure shows against its single point, and is then listed as a doubt.", "states": "All of these are r²SCAN+rVV10's, unless a key names another method. An atom's number is its place in the cell, and a bonded neighbour is any atom within about 1.3 times the sum of the covalent radii, which at a saddle can be a mere contact. Energies count from the surface before the step, with any arriving gas far away. An imaginary wavenumber is from DFT's curvature along a direction that the optimiser's model gave, so its size is a lower limit. Where a molecule has no bound empty level, its LUMO is a state of its box. A d band's centre is taken from 10 eV below the Fermi level to 5 eV above. The dipole is the whole cell's, and is positive where its positive end is on top. Lists of vibrations hold the other atoms still, and so can give a smaller imaginary one. Positions are those of the molecule and the atoms that hold it, with the vacuum along +z."}, "known_errors": ["This method's transition states missed our check against measurements: r²SCAN+rVV10 put 18 of 19, mostly of small molecules on silicon and metals, lower against the gas than experiments do, and was off by 0.38 eV on average (76% of their mean size, or 3.7 decades in a rate at 250 °C), and rev-vdW-DF2 by 0.30 eV (59%). A second check judged r²SCAN+rVV10's mean errors by pass marks that we fixed beforehand. Its measurements are mostly of small molecules, and its desorptions mostly of weakly bound ones, near 200 K. The 55 free-energy barriers to desorption from metals were 22% off, mostly too high, which passes, but is no better than guessing one value for all (rev-vdW-DF2 was 30% off, mostly too low, and misses). Without Au and Ag r²SCAN+rVV10's error is 32%, which would miss. The 31 on bare oxides and graphite were 18% off, which passes (rev-vdW-DF2 was 29% off, and misses). The 20 prefactors of desorption were 1.5 decades off, mostly too high, which only just passes, but is no better than guessing one value for all. The 16 free-energy barriers to a first reaction on metals were 26% off, mostly too low, which misses (rev-vdW-DF2 was 26% off, mostly too low, and misses). The 14 free-energy barriers to a layer's decomposition on metals were 51% off, mostly too high, which misses, and is no better than guessing one value for all (rev-vdW-DF2 was 50% off, and misses). The worst was four times too high, in a perfect layer that left its fragments no free site, and 3 more layers gave no value. The 10 chances that a precursor reacts at a collision were 4.2 decades off, too high in 8, which misses, and is no better than guessing one value for all (rev-vdW-DF2 was 4.0 decades off, too high in 8, and misses). About half of those references are our estimates from the dose that saturates a face, whereas the calculation is for its best site. The 12 chances that H₂ or CH₄ reacts at a collision with a metal were 1.6 decades off, too high in 12, which passes (rev-vdW-DF2 was 1.0 decades off, too high in 10, and passes). The 43 full layers' densities were 27% off, which misses. On metals the outcome was right for 42 of 43 molecules that react on heating, and 18 of 27 that leave whole, which misses. Another 5 of its slowest cases hadn't ended. No rate was checked for a precursor of Mo, Ru or Hf, on a native oxide, or for any precursor on a layer.", "In r²SCAN+rVV10, 39 bound states moved by 0.02 eV on average (1% of the binding), and by 0.2 eV at most. The tops of 34 fastest reactions moved by 0.11 eV (11% of the barrier): four were lower by 0.1 to 0.5 eV, and three were higher, the worst by 0.8 and 1.2 eV. Once a slower reaction's top fell by 0.5 eV, which made it the fastest. Both searches share their potentials and their rules for sites, so they can miss the same path.", "Outside the rates, energies are electronic ones, extrapolated to no smearing, with no zero-point, thermal or entropy terms and no spin–orbit coupling. They hold for this slab and coverage, and the slab's size wasn't varied for this case.", "The face is one ideal slab, without steps, defects or impurities other than any that its description names, and it carries one such molecule in each cell.", "These are calculated steps on ideal slabs, and no forecast of whether or where a film grows, even where the methods agree. A rule that we built on such steps called 22 of 50 published cases of selective deposition rightly (44%), where always saying “no selectivity” gets 25."], "doubts": ["Some of these results are doubtful; see the notes after them."], "binding": {"value": {"quantity": "adsorption energy, which is negative where it binds. With its sign turned it's the barrier to desorption, if none lies in the way of adsorption", "eV": {"r²SCAN+rVV10": -4.78, "optB88-vdW": -3.86, "rev-vdW-DF2": -4.2, "RPBE": -0.9}, "agreement": "The slab's 3 methods with dispersion agree on the sign, and span 0.92 eV, or 19% of r²SCAN+rVV10's value. RPBE, without dispersion, has the same sign as r²SCAN+rVV10."}, "relaxed_poses_above_the_lowest_in_r²SCAN+rVV10_eV": "0.00, 0.07 (it reacted), 0.31, 0.40 (it reacted), 0.84, 2.88, 3.07. These are the relaxations' own energies, before any search for a lower magnetic state.", "held_by": "4 bonds between its Ru and the face's Mo, 12 bonds between its C and the face's Mo and 2 bonds between its H and the face's Mo", "shortest_distances_Å": {"its Ru to the face's Mo": 2.69, "its C to the face's Mo": 2.27, "its H to the face's Mo": 1.98}, "its_most_stretched_bond": "Ru–C, by 61%", "states": {"the surface alone": {"bonded_neighbours_Å": {"Mo49": "10 Mo at 2.65 to 3.15", "Mo64": "10 Mo at 2.65 to 3.15"}, "bader_charges_e": {"Mo49": -0.07, "Mo64": -0.07}, "work_function_eV": 4.74, "d_band_centres_from_the_fermi_level_eV": {"Mo49": -0.34, "Mo64": -0.34}, "dipole_e_Å": 0.08}, "the free molecule": {"bonded_neighbours_Å": {"Ru65": "10 C at 2.17 to 2.22"}, "bader_charges_e": {"Ru65": 0.81}, "homo_lumo_gap_eV": {"r²SCAN+rVV10": 3.61}}, "the bound molecule": {"bonded_neighbours_Å": {"Mo49": "C84 2.39, C85 2.51, Ru65 2.69, 10 Mo at 2.72 to 3.23", "Mo64": "C72 2.27, 10 Mo at 2.68 to 3.23, Ru65 2.70", "Ru65": "C69 2.11, C90 2.16, C87 2.19, C70 2.23, C88 2.23, C85 2.37, C67 2.47, Mo49 2.69, Mo64 2.70, Mo52 2.94, Mo61 3.05"}, "bader_charges_e": {"Mo49": 0.29, "Mo64": 0.3, "Ru65": 0.25, "sum over the atoms from the gas": -2.31}, "work_function_eV": 3.12, "dipole_e_Å": 1.05}}, "vibrations": {"method": "r²SCAN+rVV10, harmonic, with imaginary wavenumbers written as negative", "moving_atoms": "C14H22Ru", "zero_point_energy_less_the_reactants_eV": -0.31, "wavenumbers_per_cm": [3136, 3129, 3109, 3105, 3068, 3064, 3063, 3057, 3049, 3043, 3009, 2989, 2984, 2981, 2740, 2670, 2594, 2470, 2450, 2413, 2394, 2349, 1530, 1505, 1490, 1487, 1484, 1477, 1475, 1468, 1463, 1425, 1401, 1398, 1391, 1387, 1384, 1377, 1358, 1351, 1344, 1332, 1286, 1263, 1255, 1239, 1207, 1194, 1165, 1161, 1140, 1093, 1084, 1077, 1057, 1039, 1037, 1032, 1026, 1017, 1008, 995, 985, 940, 878, 875, 864, 861, 810, 791, 755, 686, 673, 638, 595, 589, 558, 539, 515, 497, 466, 459, 440, 434, 427, 408, 373, 367, 349, 338, 328, 316, 300, 284, 270, 263, 257, 245, 228, 217, 213, 196, 192, 166, 155, 150, 137, 108, 99, 84, 76]}, "positions_Å": "Mo49 3.66 5.19 12.68; Mo50 2.63 7.73 12.64; Mo52 4.54 2.61 12.75; Mo53 6.41 5.12 12.57; Mo54 5.45 7.72 12.56; Mo57 -1.85 5.18 12.62; Mo59 -0.02 0.05 12.57; Mo60 -0.93 2.58 12.58; Mo61 0.89 5.01 12.78; Mo63 2.74 -0.01 12.64; Mo64 1.85 2.51 12.63; Ru65 2.81 3.78 14.81; C66 -0.67 4.11 14.32; C67 0.44 4.31 15.29; C68 0.20 5.50 16.21; C69 1.11 3.22 15.94; C70 1.69 1.98 15.48; C71 2.26 1.13 16.60; C72 1.34 1.08 14.31; H73 -1.54 4.74 14.67; H74 -1.06 3.04 14.50; H75 -0.06 6.40 15.63; H76 -0.64 5.28 16.87; H77 1.07 5.72 16.82; H78 1.29 3.40 17.00; H79 3.20 0.65 16.29; H80 1.56 0.32 16.84; H81 2.44 1.69 17.51; H82 0.32 0.61 14.54; H83 2.03 0.19 14.51; C84 5.17 6.10 14.29; C85 3.91 5.86 15.08; C86 3.11 7.13 15.29; C87 3.91 5.01 16.25; C88 4.41 3.70 16.35; C89 4.56 3.10 17.72; C90 4.76 2.92 15.18; H91 5.50 7.17 14.54; H92 6.02 5.49 14.70; H93 3.45 7.94 14.60; H94 3.32 7.58 16.27; H95 2.03 6.99 15.22; H96 3.46 5.42 17.16; H97 4.60 2.01 17.70; H98 3.75 3.41 18.40; H99 5.50 3.46 18.16; H100 5.62 3.29 14.54; H101 4.87 1.86 15.40"}, "reactions": [{"sort": "scission of one of its C–H bonds", "equation": "Ru(dmpd)₂ → C₁₄H₂₁Ru* + H*, by C–H scission", "reacting_bonds": {"where_the_path's_search_began": "at a C bonded to one C, two H and one Ru, over one Mo atom", "bonds_to_break": ["C66–H74"], "pairs_that_the_search_drew_together": ["H74–Mo60", "C66–Mo60"]}, "outcome": "One saddle was found on the path. The product has a lower form, which a learned potential found and DFT relaxed, and the way to it wasn't calculated. The reaction energy is that form's.", "values": [{"quantity": "barrier, from the bound molecule to the highest saddle", "eV": {"r²SCAN+rVV10": 0.3, "optB88-vdW": 0.31, "rev-vdW-DF2": 0.28, "RPBE": 0.29}, "agreement": "The slab's 3 methods with dispersion span 0.03 eV, or 10% of r²SCAN+rVV10's value."}, {"quantity": "energy of the highest saddle, from the reactants apart", "eV": {"r²SCAN+rVV10": -4.48, "optB88-vdW": -3.55, "rev-vdW-DF2": -3.92, "RPBE": -0.61}, "agreement": "The slab's 3 methods with dispersion agree on the sign, and span 0.93 eV, or 21% of r²SCAN+rVV10's value. RPBE, without dispersion, has the same sign as r²SCAN+rVV10."}, {"quantity": "reaction energy with all the products on the surface, from the reactants apart", "eV": {"r²SCAN+rVV10": -6.17, "optB88-vdW": -5.11, "rev-vdW-DF2": -5.5, "RPBE": -2.09}, "agreement": "The slab's 3 methods with dispersion agree on the sign, and span 1.06 eV, or 17% of r²SCAN+rVV10's value. RPBE, without dispersion, has the same sign as r²SCAN+rVV10."}], "states": [{"state": "the path's start", "is": "a minimum", "energy_eV": -4.78, "lengths_Å": {"C66–H74": 1.15, "H74–Mo60": 1.98, "C66–Mo60": 2.34}, "bonded_neighbours_Å": {"Mo60": "H74 1.98, C66 2.34, 10 Mo at 2.64 to 3.15", "C66": "H73 1.13, H74 1.15, C67 1.49, Mo60 2.34, Mo57 2.34, Mo61 2.36", "H74": "C66 1.15, Mo60 1.98"}, "bader_charges_e": {"Mo60": 0.17, "C66": -0.5, "H74": -0.05, "sum over the atoms from the gas": -2.31}, "work_function_eV": 3.12, "dipole_e_Å": 1.05, "other_bonds_since_the_reactants": "Mo49–Ru65, Mo49–C84, Mo49–C85, Mo50–H94, Mo52–Ru65, Mo52–C90, Mo53–C84, Mo54–C84 and 12 more formed, and Ru65–C66, Ru65–C72 and Ru65–C84 parted"}, {"state": "the saddle", "is": "a saddle", "energy_eV": -4.48, "lengths_Å": {"C66–H74": 1.53, "H74–Mo60": 1.79, "C66–Mo60": 2.21}, "imaginary_wavenumber_per_cm": 1000, "bonded_neighbours_Å": {"Mo60": "H74 1.79, C66 2.21, 10 Mo at 2.69 to 3.15", "C66": "H73 1.15, C67 1.45, Mo60 2.21, Mo57 2.27, Mo61 2.28", "H74": "Mo60 1.79"}, "bader_charges_e": {"Mo60": 0.3, "C66": -0.6, "H74": -0.16, "sum over the atoms from the gas": -2.52}, "work_function_eV": 3.16, "dipole_e_Å": 1.03, "other_bonds_since_the_reactants": "Mo49–Ru65, Mo49–C84, Mo49–C85, Mo50–H94, Mo52–Ru65, Mo52–C90, Mo53–C84, Mo54–C84 and 12 more formed, and Ru65–C66, Ru65–C72 and Ru65–C84 parted"}, {"state": "the path's end", "is": "a minimum", "energy_eV": -5.52, "lengths_Å": {"C66–H74": 3.09, "H74–Mo60": 2.05, "C66–Mo60": 2.15}, "bonded_neighbours_Å": {"Mo60": "H74 2.05, C66 2.15, 10 Mo at 2.69 to 3.15", "C66": "H73 1.17, C67 1.45, Mo60 2.15, Mo61 2.23, Mo57 2.24", "H74": "Mo56 1.92, Mo55 2.04, Mo60 2.05"}, "bader_charges_e": {"Mo60": 0.45, "C66": -0.72, "H74": -0.5, "sum over the atoms from the gas": -3.0}, "work_function_eV": 3.17, "dipole_e_Å": 1.02, "other_bonds_since_the_reactants": "Mo49–Ru65, Mo49–C84, Mo49–C85, Mo50–H94, Mo52–Ru65, Mo52–C90, Mo52–H100, Mo53–C84 and 14 more formed, and Ru65–C66, Ru65–C72 and Ru65–C84 parted"}, {"state": "the settled product", "bonded_neighbours_Å": {"Mo60": "H82 1.99, C66 2.22, C72 2.27, 10 Mo at 2.69 to 3.20", "C66": "H73 1.17, C67 1.45, Mo57 2.19, Mo61 2.22, Mo60 2.22", "H74": "Mo55 1.93, Mo51 2.02, Mo56 2.07"}, "bader_charges_e": {"Mo60": 0.43, "C66": -0.71, "H74": -0.52}, "work_function_eV": 3.06, "dipole_e_Å": 1.08}], "vibrations_at_its_top": {"method": "r²SCAN+rVV10, harmonic, with imaginary wavenumbers written as negative", "moving_atoms": "C14H22MoRu", "zero_point_energy_less_the_reactants_eV": -0.45, "wavenumbers_per_cm": [3136, 3129, 3117, 3103, 3072, 3068, 3065, 3056, 3053, 3043, 3011, 2988, 2987, 2978, 2756, 2673, 2471, 2456, 2401, 2372, 2354, 1694, 1535, 1505, 1493, 1487, 1485, 1483, 1474, 1468, 1464, 1421, 1411, 1398, 1387, 1385, 1378, 1375, 1357, 1345, 1338, 1325, 1291, 1269, 1250, 1239, 1191, 1157, 1138, 1137, 1088, 1084, 1056, 1044, 1039, 1032, 1027, 1018, 1008, 1005, 999, 972, 934, 897, 876, 871, 860, 808, 798, 757, 672, 652, 595, 591, 581, 542, 535, 522, 492, 472, 465, 453, 439, 428, 425, 373, 371, 354, 341, 329, 319, 309, 296, 278, 261, 257, 244, 233, 223, 216, 200, 194, 174, 171, 166, 155, 150, 141, 136, 107, 102, 84, 72, -1009]}, "positions_Å": {"the saddle": "Mo49 14.54 5.18 12.69; Mo50 13.51 7.73 12.63; Mo52 15.44 2.60 12.75; Mo53 17.28 5.13 12.58; Mo54 16.34 7.71 12.57; Mo57 9.03 5.22 12.60; Mo59 10.87 0.03 12.56; Mo60 9.97 2.57 12.66; Mo61 11.77 5.03 12.75; Mo63 13.63 -0.02 12.63; Mo64 12.74 2.50 12.62; Ru65 13.68 3.76 14.80; C66 10.23 4.15 14.19; C67 11.20 4.25 15.27; C68 10.94 5.41 16.22; C69 11.93 3.18 15.89; C70 12.54 1.96 15.44; C71 13.11 1.12 16.57; C72 12.21 1.05 14.28; H73 9.34 4.79 14.53; H74 9.35 2.91 14.30; H75 10.68 6.32 15.67; H76 10.08 5.17 16.86; H77 11.80 5.61 16.86; H78 12.10 3.37 16.95; H79 14.05 0.64 16.28; H80 12.41 0.32 16.82; H81 13.29 1.70 17.48; H82 11.19 0.57 14.52; H83 12.91 0.16 14.49; C84 16.04 6.10 14.31; C85 14.76 5.84 15.09; C86 13.95 7.10 15.31; C87 14.76 4.99 16.26; C88 15.27 3.68 16.36; C89 15.40 3.08 17.73; C90 15.62 2.91 15.18; H91 16.35 7.17 14.56; H92 16.88 5.50 14.73; H93 12.88 6.94 15.29; H94 14.24 7.92 14.61; H95 14.21 7.56 16.27; H96 14.31 5.40 17.16; H97 15.45 2.00 17.70; H98 14.60 3.39 18.40; H99 16.34 3.43 18.17; H100 16.48 3.29 14.55; H101 15.73 1.85 15.40", "the settled product": "Mo49 14.55 5.21 12.68; Mo50 13.56 7.73 12.60; Mo51 5.42 0.04 12.59; Mo52 15.39 2.63 12.73; Mo53 17.27 5.12 12.58; Mo54 16.34 7.72 12.57; Mo55 8.18 0.00 12.58; Mo56 7.26 2.59 12.58; Mo57 9.00 5.22 12.60; Mo59 10.92 -0.03 12.56; Mo60 9.94 2.61 12.71; Mo61 11.78 5.11 12.72; Mo64 12.70 2.43 12.70; Ru65 13.65 3.82 14.72; C66 10.27 4.29 14.12; C67 11.14 4.40 15.28; C68 10.86 5.56 16.21; C69 11.92 3.35 15.86; C70 12.22 2.09 15.22; C71 12.87 1.02 16.06; C72 11.21 1.54 14.26; H73 9.32 4.88 14.46; H74 6.88 0.89 13.71; H75 9.95 5.35 16.78; H76 11.67 5.72 16.91; H77 10.68 6.49 15.65; H78 12.16 3.46 16.91; H79 13.49 0.35 15.45; H80 12.11 0.39 16.54; H81 13.50 1.44 16.84; H82 10.21 1.98 14.58; H83 11.09 0.44 14.52; C84 16.07 6.08 14.33; C85 14.79 5.83 15.11; C86 14.00 7.11 15.36; C87 14.74 4.95 16.25; C88 15.19 3.61 16.33; C89 15.21 2.97 17.69; C90 15.54 2.86 15.15; H91 16.38 7.15 14.58; H92 16.90 5.48 14.75; H93 14.25 7.91 14.63; H94 14.31 7.57 16.30; H95 12.92 6.95 15.39; H96 14.25 5.34 17.15; H97 15.32 1.89 17.63; H98 14.31 3.20 18.28; H99 16.07 3.35 18.25; H100 16.43 3.22 14.54; H101 15.61 1.79 15.34"}}], "other_sorts_that_were_searched": [{"sort": "scission of its Ru–dmpd bond", "equation": "Ru(dmpd)₂ → Ru(dmpd)* + dmpd*", "outcome": "In DFT its product fell back, with no barrier."}], "rates": {"about": "Rates are by transition-state theory, from each named method's energies on r²SCAN+rVV10's structures, with a value for each temperature. The spread is the range of the methods' logarithms. rev-vdW-DF2 and optB88-vdW are close kin, so their agreement shows little. Gases are ideal, with their translation, rigid rotation, symmetry number and spin. Calculated vibrations are r²SCAN+rVV10's harmonic ones, of the whole molecule and of the surface's light atoms that it engages. A small imaginary one counts as real, and any under 50 cm⁻¹ is raised to that. Every site is taken to cover 0.2 nm², to match the calculated one, to ignore its neighbours and to trap each molecule that strikes it while it's empty. Desorption follows from that by detailed balance. “At once” marks a constant over kT/h, about 10¹³ s⁻¹, where this theory fails and no spread is given. A reaction's rate is how fast an unreacted site is converted for good, if that were its only reaction. A product can fall back until its by-product leaves, or until a further step uses it up, which is assumed to take a second. Only the time that a site spends unreacted is counted, so a rate can exceed that step's. An H atom that splits off an arriving molecule on a metal is assumed not to return. The rate includes the wait for a molecule, so it can't exceed the collisions, and methods that all reach that limit may still differ on the barrier. Tunnelling, other conformers and a weakly bound molecule's free gliding are left out, so the spread isn't the whole error. These are single steps on an ideal face, and not rates of growth.", "celsius": [150, 250, 350, 450], "gas_pressure_Pa": 10, "log10_collisions_with_a_site_per_second": [4.2, 4.1, 4.1, 4.1], "the_whole_molecule": {"vibrations": "calculated", "entropy_of_adsorption_J_per_mol_K_at_250_C_and_1_bar": -240, "desorption": {"log10_prefactor_per_second_at_250_C": 20.4, "arrhenius_activation_energy_eV_at_250_C": {"r²SCAN+rVV10": 5.04, "rev-vdW-DF2": 4.46, "optB88-vdW": 4.11}, "log10_rate_constant_per_second": {"r²SCAN+rVV10": [-39.6, -28.1, -20.3, -14.7], "rev-vdW-DF2": [-32.7, -22.5, -15.6, -10.7], "optB88-vdW": [-28.6, -19.2, -12.8, -8.3], "spread": [11.0, 8.9, 7.5, 6.4]}}, "log10_share_of_sites_taken_if_it_did_not_react": {"r²SCAN+rVV10": [0.0, 0.0, 0.0, 0.0], "rev-vdW-DF2": [0.0, 0.0, 0.0, 0.0], "optB88-vdW": [0.0, 0.0, 0.0, 0.0], "spread": [0.0, 0.0, 0.0, 0.0]}}, "reactions": [{"equation": "Ru(dmpd)₂ → C₁₄H₂₁Ru* + H*, by C–H scission", "vibrations": "calculated", "over_its_transition_state_from_the_bound_molecule": {"log10_prefactor_per_second_at_250_C": 13.3, "arrhenius_activation_energy_eV_at_250_C": {"r²SCAN+rVV10": 0.2, "rev-vdW-DF2": 0.19, "optB88-vdW": 0.21}, "log10_rate_constant_per_second": {"r²SCAN+rVV10": [10.9, 11.3, 11.7, 11.9], "rev-vdW-DF2": [11.1, 11.5, 11.8, 12.0], "optB88-vdW": [10.8, 11.2, 11.6, 11.8], "spread": [0.3, 0.3, 0.2, 0.2]}}, "log10_reverse_rate_constant_per_second": {"r²SCAN+rVV10": [-7.3, -3.5, -0.8, 1.1], "rev-vdW-DF2": [-6.0, -2.4, 0.1, 1.8], "optB88-vdW": [-5.8, -2.3, 0.2, 1.9], "spread": [1.5, 1.2, 1.0, 0.8]}, "log10_chance_that_a_colliding_molecule_reacts_before_it_leaves": {"r²SCAN+rVV10": [0.0, 0.0, 0.0, 0.0], "rev-vdW-DF2": [0.0, 0.0, 0.0, 0.0], "optB88-vdW": [0.0, 0.0, 0.0, 0.0], "spread": [0.0, 0.0, 0.0, 0.0]}, "log10_rate_per_site_per_second": {"r²SCAN+rVV10": [4.2, 4.1, 4.1, 4.1], "rev-vdW-DF2": [4.2, 4.1, 4.1, 4.1], "optB88-vdW": [4.2, 4.1, 4.1, 4.1], "spread": [0.0, 0.0, 0.0, 0.0]}}]}, "notes_on_the_results": {"doubts": ["The bound molecule has a bond far longer than in the gas (Ru–C, by 61%), so it's only loosely called whole. Its binding, and the barriers that count from it, are those of a molecule that has already opened or partly come apart."]}, "run_times": ["placing of the adsorbate's starts, by geometry alone: 8 s on 4 vCPUs (Intel Xeon).", "relaxations with a learned potential, and not DFT, 2 runs (101 atoms): 1 to 37 s each on one shared H100.", "anneals by molecular dynamics, and relaxations with a learned potential, and not DFT, 2 runs (101 atoms): 48 to 58 s each on one shared H100.", "search for poses with the learned potential PET-MAD-S 1.6.0 and D3 (101 atoms): 1,331 s on 16 vCPUs (Intel Xeon).", "r²SCAN+rVV10 relaxation, with the learned potential PET-MAD choosing the steps, 9 runs (64 to 101 atoms): 107 to 9,826 s each on 16 vCPUs (AMD EPYC, Intel Xeon).", "r²SCAN+rVV10 single point, with a search for lower electronic states, 11 runs (64 to 101 atoms): 547 to 2,538 s each on 16 vCPUs (AMD EPYC, Intel Xeon).", "r²SCAN+rVV10 relaxation of a molecule in the DFT code, with the learned potential PET-MAD choosing the steps (37 atoms): 53 s on 16 vCPUs (AMD EPYC).", "r²SCAN+rVV10 single point of a molecule in the DFT code, with a search for lower electronic states (37 atoms): 62 s on 16 vCPUs (AMD EPYC).", "search for the step's paths with the learned potential PET-MAD and D3(BJ), 2 runs (101 atoms): 1,997 to 9,546 s each on 32 vCPUs (AMD EPYC).", "r²SCAN+rVV10 search for saddles and their ends in the DFT code, with the learned potential PET-MAD choosing the steps, 2 runs (101 atoms): 2,274 to 18,029 s each on 32 vCPUs (AMD EPYC).", "rev-vdW-DF2 single point, with a search for lower electronic states, 3 runs (64 to 101 atoms): 331 to 833 s each on 16 vCPUs (AMD EPYC, Intel Xeon).", "optB88-vdW single point, with a search for lower electronic states, 3 runs (64 to 101 atoms): 370 to 1,386 s each on 16 vCPUs (AMD EPYC, Intel Xeon).", "RPBE single point, with a search for lower electronic states, 3 runs (64 to 101 atoms): 315 to 969 s each on 16 vCPUs (AMD EPYC, Intel Xeon).", "rev-vdW-DF2 single point of a molecule in the DFT code, with a search for lower electronic states (37 atoms): 20 s on 16 vCPUs (AMD EPYC).", "optB88-vdW single point of a molecule in the DFT code, with a search for lower electronic states (37 atoms): 21 s on 16 vCPUs (AMD EPYC).", "RPBE single point of a molecule in the DFT code, with a search for lower electronic states (37 atoms): 12 s on 16 vCPUs (AMD EPYC).", "rev-vdW-DF2 single points on 3 structures in the DFT code, with a search for lower electronic states (101 atoms): 4,168 s on 16 vCPUs (Intel Xeon).", "optB88-vdW single points on 3 structures in the DFT code, with a search for lower electronic states (101 atoms): 1,762 s on 16 vCPUs (Intel Xeon).", "RPBE single points on 3 structures in the DFT code, with a search for lower electronic states (101 atoms): 2,172 s on 16 vCPUs (Intel Xeon).", "r²SCAN+rVV10 force constants by finite differences in the DFT code, 26 runs (37 to 101 atoms): 297 to 5,505 s each on 16 vCPUs (AMD EPYC, Intel Xeon)."]}